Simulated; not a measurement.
{"what": "The passage of one Mn atom through monolayer h-BN with a single B vacancy, at 2% biaxial tension.", "series": ["Metals through monolayer h-BN with a single B vacancy, at 2% biaxial tension (the metal changes)", "Mn through monolayer h-BN with a single B vacancy, under biaxial tension (the strain changes)"], "method": "Plane-wave PAW DFT in our DFT code, with a smooth cutoff about 510 eV, Gaussian smearing of 0.01 eV, a dipole correction and a search for lower electronic states at each minimum and top. Structures, and every value that names no other method, are from r²SCAN+rVV10 on Γ alone, at its own lattice constant. The values of HSE06+rVV10, rev-vdW-DF2, RPBE are single points at those structures, and not their own minima or saddles. HSE06's rVV10 has our DFT code's own fitted damping. RPBE has no dispersion. The periodic cell is neutral, with one guest, and the sheet free-standing, with no substrate, metal film or field. Energies are static, with no zero-point or thermal terms, and with collinear spin and no spin–orbit coupling.", "search": "The learned potential PET-MAD-S 1.6 proposed the structures: it dropped the atom on up to ten spots of each face (or of one, where they're alike) and put it at 16 random places in the sheet, all within 2.3 Å of the defect's middle, and relaxed 1 way through, of which 1 had its minima relaxed in DFT. The minima and tops given here were then relaxed in r²SCAN+rVV10, with every atom free and the cell fixed, the tops by a climbing elastic band. The atom was also dropped into the widest channel in r²SCAN+rVV10 itself. The path is the lowest over all those hops, which may be joined through copies by symmetry. Hops that looked far lower than the highest weren't climbed. No path was tried on which the atom stays behind in place of one of the sheet's, so a lower route may exist.", "lab_check": "The barriers are unchecked, as we found no measured one for a metal's passage through a known opening. Against related measurements, mostly on supported sheets or bulk crystals, r²SCAN+rVV10 missed two of our marks. Taking a top under the free atom's energy plus 0.3 eV as passable, it gave 4 of 5 reported outcomes (3 of them inferred with DFT's help), but not the only one that was blocked, Au at bilayer silica. For K on graphene it gave a binding 46% (0.46 eV) stronger, and a height just over 7% lower, than those on graphite, against marks of 25% and 7%. It met our marks on 6 bond lengths in graphene's holes (1.2% off on average; 4 are EXAFS fits of N-doped carbon powders) and on adatoms' sites and magnetism (5 of 6 right, but not Co's site).", "known_errors": "The search can miss a lower path or minimum. A second one, with other random starts and twice the effort, moved 5 of 58 random cases' barriers by over 0.1 eV: one down by 0.4 eV (53%), and four up by 8 to 14%. Another learned potential led DFT to a barrier over 0.1 eV lower in 2 of 27 (by 4 to 5%), and to such a deeper minimum in 1 of 28 (by 7% of its binding). Cells about twice as large moved 10 barriers by 0.05 eV on average (1.5% of their mean, but 45% of the smallest), and their binding energies by up to 7%, though the cases that depend most on the k-mesh weren't among them. In 4 cases VASP, on the same structures, differed by up to 0.02 eV in the barrier (at most 8%) and up to 0.13 eV in the binding energy (29% of that one).", "definitions": "A minimum counts if the guest has pulled none of the sheet's atoms from its place and lies within 3.1 Å of the defect's axis, or else only where no other was found. A landing is the lowest such one that an atom dropped from that side relaxed into, which can lie within the sheet, or at which the proposed paths stopped at over 0.5 Å from the middle on that side, if the way from there has the same top. A barrier is the path's top over that landing, so it leaves out the energy to get away again afterwards. The binding energy is the free atom's and the empty sheet's, less that of the deepest minimum that counts, which needn't lie on the path. A height is over the sheet's middle plane, as that lies about the atom. The solid metal is Mn started in its antiferromagnetic γ form, which in r²SCAN+rVV10 slides to bcc.", "empty_sheet": {"cell": "N36B35", "unstrained_lattice_constant_A": 2.499, "faces_are_alike": true, "widest_straight_channel_radius_to_the_nuclei_A": 1.67, "buckling_A": 0.0, "cell_moment_muB": {"r²SCAN+rVV10": 1.0, "HSE06+rVV10": 1.0, "rev-vdW-DF2": 1.0, "RPBE": 1.0}, "highest_filled_and_lowest_empty_level_from_the_upper_vacuum_eV": {"r²SCAN+rVV10": [-6.12, -4.8], "HSE06+rVV10": [-6.67, -4.45]}, "about": "This is the lowest form that was found from starts near the plain cut. One whose atoms have hopped to other sites could be lower.", "largest_move_as_the_opening_relaxed_A": 0.23}, "free_atom_moment_muB": {"r²SCAN+rVV10": 5.0, "HSE06+rVV10": 5.0, "rev-vdW-DF2": 5.0, "RPBE": 5.0}, "outcome": "In r²SCAN+rVV10 the opening holds the atom 8.0 eV more tightly than the perfect sheet does, so getting away costs more than passing.", "energies": {"barrier_from_above_eV": {"r²SCAN+rVV10": 0.47, "HSE06+rVV10": 0.41, "rev-vdW-DF2": 0.55, "RPBE": 0.56}, "binding_energy_eV": {"r²SCAN+rVV10": 8.17, "HSE06+rVV10": 7.8, "rev-vdW-DF2": 8.39, "RPBE": 7.6}, "top_over_the_free_atom_eV": {"r²SCAN+rVV10": -7.7, "HSE06+rVV10": -7.38, "rev-vdW-DF2": -7.85, "RPBE": -7.04}, "deepest_minimum_over_the_solid_metal_eV": {"r²SCAN+rVV10": -4.72}, "top_over_the_solid_metal_eV": {"r²SCAN+rVV10": -4.25}, "deepest_minimum_over_an_adatom_on_the_perfect_sheet_eV": {"r²SCAN+rVV10": -8.01, "HSE06+rVV10": -7.62, "rev-vdW-DF2": -8.24, "RPBE": -7.67}, "top_over_an_adatom_on_the_perfect_sheet_eV": {"r²SCAN+rVV10": -7.54, "HSE06+rVV10": -7.21, "rev-vdW-DF2": -7.69, "RPBE": -7.11}}, "agreement": {"barrier_from_above": "The 4 functionals span 0.15 eV (32% of r²SCAN+rVV10's value), and agree on the sign.", "binding_energy": "The 4 functionals span 0.79 eV (10% of r²SCAN+rVV10's value), and agree on the sign.", "top_over_the_free_atom": "The 4 functionals span 0.81 eV (11% of r²SCAN+rVV10's value), and agree on the sign."}, "rates": {"about": "log₁₀ of the passages a second of an atom at the upper landing, by Arrhenius's law with an assumed, and not calculated, attempt frequency of 10¹³ per second. It leaves out getting away on the far side, and the atom's leaving by easier ways.", "at_100_C": {"r²SCAN+rVV10": 6.7, "HSE06+rVV10": 7.5, "rev-vdW-DF2": 5.6, "RPBE": 5.4, "spread_in_decades": 2.0}, "at_400_C": {"r²SCAN+rVV10": 9.5, "HSE06+rVV10": 9.9, "rev-vdW-DF2": 8.9, "RPBE": 8.8, "spread_in_decades": 1.1}}, "landing_from_above": {"height_A": 0.89, "nearest_neighbours_A": {"N": [1.8, 1.84, 1.84]}, "guest_hirshfeld_moment_muB": 3.62, "guest_bader_charge_e": 1.43, "largest_move_of_a_sheet_atom_A": 0.36, "cell_moment_muB": {"r²SCAN+rVV10": 4.0, "HSE06+rVV10": 4.0, "rev-vdW-DF2": 4.0, "RPBE": 4.0}, "highest_filled_and_lowest_empty_level_from_the_upper_vacuum_eV": {"r²SCAN+rVV10": [-4.28, -3.73], "HSE06+rVV10": [-5.32, -3.37]}}, "top_of_the_path": {"height_A": 0.0, "nearest_neighbours_A": {"N": [1.79, 1.79, 1.8]}, "guest_hirshfeld_moment_muB": 3.55, "guest_bader_charge_e": 1.51, "largest_move_of_a_sheet_atom_A": 0.55, "cell_moment_muB": {"r²SCAN+rVV10": 4.0, "HSE06+rVV10": 4.0, "rev-vdW-DF2": 4.0, "RPBE": 4.0}, "highest_filled_and_lowest_empty_level_from_the_upper_vacuum_eV": {"r²SCAN+rVV10": [-5.18, -3.41], "HSE06+rVV10": [-6.2, -3.04]}, "energy_of_bending_the_sheet_alone_eV": 0.74}, "path": {"about": "From above to below, in r²SCAN+rVV10. Energies count from the landing from above, and the images' include the smearing's entropy.", "steps": [{"minimum_eV": 0.0, "height_A": 0.89, "nearest_neighbours_A": {"N": [1.8, 1.84, 1.84]}}, {"hop": "climbed", "top_eV": 0.47, "images_height_A": [0.89, 0.76, 0.0, -0.8, -0.89], "images_eV": [0.0, 0.1, 0.47, 0.07, 0.0], "images_cell_moment_muB": [4.0, 4.0, 4.0, 4.0, 4.0]}, {"minimum_eV": 0.0, "height_A": -0.89, "nearest_neighbours_A": {"N": [1.8, 1.84, 1.84]}}], "crosses_this_far_from_the_axis_A": 0.2}, "structures": {"about": "Cartesian positions in Å, from r²SCAN+rVV10, of the guest and of 24 of the sheet's atoms about its way.", "cell": [[15.296, 0.0, 0.0], [-7.648, 13.247, 0.0], [0.0, 0.0, 14.0]], "empty": ["N 1.46 -0.86 0.00", "B -1.32 2.24 0.00", "N -0.01 1.70 0.00", "N -1.29 3.72 0.00", "B 1.28 -2.26 0.00", "N 2.58 -2.98 0.00", "B 2.58 0.01 0.00", "N 3.86 -0.75 0.00", "B 1.30 2.23 0.00", "N 2.56 1.48 0.00", "B 0.00 4.44 0.00", "N 1.28 3.71 0.00", "B 3.84 -2.22 0.00", "B 3.83 2.21 0.00", "N -3.85 -0.74 0.00", "B -3.83 -2.21 0.00", "N -2.57 -2.96 0.00", "B -2.58 0.03 0.00", "N -1.45 -0.84 0.00", "B -3.84 2.22 0.00", "N -2.57 1.49 0.00", "B 0.00 -4.44 0.00", "B -1.27 -2.25 0.00", "N 0.00 -2.97 0.00"], "landing_from_above": ["Mn 0.01 -0.01 1.06", "N 1.40 -0.81 0.26", "B -1.27 2.27 0.15", "N 0.04 1.70 0.35", "N -1.28 3.73 0.00", "B 1.29 -2.26 0.11", "N 2.56 -2.97 0.00", "B 2.60 0.01 0.11", "N 3.85 -0.74 0.00", "B 1.31 2.30 0.14", "N 2.56 1.49 0.10", "B 0.01 4.45 -0.03", "N 1.30 3.75 -0.02", "B 3.83 -2.21 -0.01", "B 3.84 2.22 0.01", "N -3.87 -0.75 0.00", "B -3.85 -2.23 -0.03", "N -2.59 -3.00 -0.02", "B -2.60 -0.03 0.15", "N -1.44 -0.88 0.34", "B -3.81 2.20 0.04", "N -2.54 1.47 0.14", "B 0.00 -4.44 0.01", "B -1.34 -2.28 0.13", "N -0.01 -2.97 0.09"], "top_of_the_path": ["Mn 0.14 0.08 0.00", "N 1.51 -0.93 -0.54", "B -1.33 2.34 0.27", "N -0.05 1.78 0.54", "N -1.31 3.77 0.09", "B 1.36 -2.32 -0.27", "N 2.61 -3.02 -0.09", "B 2.63 -0.06 -0.21", "N 3.89 -0.77 -0.07", "B 1.26 2.31 0.21", "N 2.51 1.45 0.00", "B -0.01 4.47 0.07", "N 1.28 3.75 0.07", "B 3.86 -2.25 -0.07", "B 3.80 2.19 0.00", "N -3.86 -0.73 0.04", "B -3.83 -2.21 0.00", "N -2.57 -2.98 -0.04", "B -2.60 0.01 0.08", "N -1.41 -0.82 0.00", "B -3.84 2.22 0.09", "N -2.57 1.50 0.17", "B 0.00 -4.44 -0.09", "B -1.29 -2.26 -0.09", "N 0.02 -2.97 -0.17"]}, "run_times": ["relaxation with r²SCAN+rVV10 in our DFT code (2 atoms): 4 s on 8 vCPUs (AMD EPYC).", "starting structures, relaxed by the learned potential PET-MAD-S 1.6 (71 atoms): 70 s on 4 vCPUs (AMD EPYC).", "r²SCAN+rVV10 relaxations in our DFT code, with searches for lower electronic states, 17 runs (71 to 72 atoms): 91 to 482 s each on 16 vCPUs (AMD EPYC, Intel Xeon).", "a search for resting places and paths, by the learned potential PET-MAD-S 1.6 (72 atoms): 151 s on 8 vCPUs (AMD EPYC).", "r²SCAN+rVV10 climbing elastic band in our DFT code, with a search for lower electronic states at its top (72 atoms): 833 s on 16 vCPUs (Intel Xeon).", "single points in our DFT code, with searches for lower electronic states, by r²SCAN+rVV10, rev-vdW-DF2, RPBE, 4 runs (1 to 72 atoms): 64 to 180 s each on 16 vCPUs (AMD EPYC, Intel Xeon).", "HSE06+rVV10 single point in our DFT code, started from r²SCAN+rVV10's, with searches for lower electronic states, 2 runs (72 atoms): 22 to 24 s each on one H100.", "single points in our DFT code, with searches for lower electronic states, by r²SCAN+rVV10 (71 atoms): 152 s on 16 vCPUs (Intel Xeon).", "HSE06+rVV10 single point in our DFT code, started from r²SCAN+rVV10's, with searches for lower electronic states, 2 runs (1 to 71 atoms): 12 to 20 s each on one H200.", "r²SCAN+rVV10 relaxation of the solid metal in our DFT code (2 atoms): 24 s on 8 vCPUs (AMD EPYC)."]}